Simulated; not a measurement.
{"formula": "Cs2TaI4Br2", "space_group": "C2/m", "property": "refractive index and optical absorption", "method": {"name": "r²SCAN+rVV10 by independent particles, moved to HSE06's gap, without excitons, local fields, phonons or spin–orbit coupling", "program": "dft", "known_error": "We have no test on magnets, and in our tests on 54 other crystals with direct gaps over 1.2 eV, it missed the refractive index measured below the gap by 3% on average."}, "notes": ["Spin–orbit coupling, which is left out, may change the gap and this spectrum.", "The onsets share the error of HSE06's gap. In our one test on a magnet of a 4d or 5d metal HSE06's gap was about 2 eV wider than the measured one, and in 44 magnetic insulators of 3d metals it missed by 0.7 eV on average.", "The remaining notes are on the crystal's structure and ground state.", "Without a U, the gap in r²SCAN+rVV10 of a compound with moments on an open d shell can be several times too narrow.", "The magnetic orders were compared without spin–orbit coupling, which is strong on Ta, and can change which is lowest.", "r²SCAN+rVV10 can choose the wrong magnetic order, or give one to a crystal that really has none."], "caution": "Some of these results are doubtful; see the notes after them.", "values": {"refractive_index_at_long_wavelengths": 2.06, "electronic_permittivity": 4.25, "refractive_index_at_589_nm": 2.19, "refractive_index_at_589_nm_by_polarisation": {"at 15° from a": 2.17, "along b": 2.19, "at 27° from c": 2.2}, "birefringence_at_long_wavelengths": 0.012, "birefringence_at_589_nm": 0.026, "abbe_number": null, "onset_of_direct_absorption_at_1_per_μm_eV": 2.48, "onset_above_band_gap_eV": 1.14, "onset_of_direct_absorption_at_10_per_μm_eV": 2.52, "direct_absorption_at_589_nm_per_μm": 0.2, "efficiency_of_an_ideal_solar_cell_0.5_μm_thick_by_direct_absorption_percent": 7.3}, "structure": {"cell": {"a": 10.467, "b": 11.713, "c": 7.821, "beta": 131.76}, "sites": [["Cs", "4g", 0, 0.2649, 0], ["Ta", "2c", 0, 0, 0.5], ["I", "4h", 0, 0.2415, 0.5], ["I", "4i", 0.2198, 0, 0.9832], ["Br", "4i", 0.2558, 0, 0.5315]], "relaxed_in": "r²SCAN+rVV10", "starting_structure": "a calculated one, made by putting other elements into a structure from the Materials Project or the Crystallography Open Database and relaxing it with the learned potential PET-OMat"}, "ground_state": {"method": "r²SCAN+rVV10", "program": "dft", "energy_above_hull_meV_per_atom": 0, "magnetic_order": "antiferromagnetic"}, "notes_on_the_results": {"notes": ["Every transition is moved up by 0.80 eV, which makes the least direct gap 1.34 eV, as in HSE06. That is also its band gap.", "The transition across r²SCAN+rVV10's least direct gap is forbidden or nearly so: its Kane energy 2|p|²/m is under 0.01 eV. The first transition at that point whose mean Kane energy is 1 eV or more lies 2.45 eV higher.", "Direct absorption that is under 1 per μm, but can still matter in a thick piece, begins at the least direct gap of 1.34 eV.", "Some polarisation reaches 1 per μm at 1.60 eV, and each has done so by 2.92 eV. But they don't all reach it at once until 3.11 eV.", "Up to 8 eV, the mean ε₂, smoothed by 0.1 eV, has peaks of 0.79 at 2.5 eV, 3.6 at 4.1 eV and 3.4 at 5.7 eV.", "Light of 589 nm lies above the direct gap, so the index there is the real part of a complex one, which we haven't tested and which can change fast with the wavelength. The mean index doesn't rise from 656 nm to 486, where it is 2.16 and 2.15, so it has no Abbe number.", "Sunlight (AM1.5G) offers 35.0 mA/cm² above the band gap of 1.34 eV, of which a film 500 nm thick on a mirror, with no reflection at its front, absorbs 7.9. With only the radiative loss of a perfect absorber with that gap, a film's efficiency would be 7.3%. That is as uncertain as the absorption near the edge.", "The shift exceeds the gap that it corrects, so the strength of the absorption near the edge is uncertain. Where that absorption is strong, the index is uncertain too, even at long wavelengths. In a magnet one shift for all transitions is crude, and those within an ion's own shell, which colour many such crystals, are missing. If p, d or f levels of I form a band edge, spin–orbit coupling mixes them, which can brighten a weak or forbidden transition, though not one that parity forbids, and can shrink the spread between polarisations."]}, "run_times": {"this_property": ["HSE06 single point with band energies (18 atoms, 16 k-points, bands at 6 k-points, spin-polarised): 95 s on 32 vCPUs (Intel Xeon).", "r²SCAN+rVV10 single point with independent-particle optics (18 atoms, 64 k-points, 242 bands, k·p interpolation between the k-points, spin-polarised): 3.9 min on 16 vCPUs (Intel Xeon).", "r²SCAN+rVV10 single point with independent-particle optics (18 atoms, 64 k-points, 1 k-point for the optics, 42 empty bands, spin-polarised): 76 s on 16 vCPUs (Intel Xeon).", "Together these used 2.2 vCPU-hours."]}}